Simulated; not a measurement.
{"formula": "BaV6O11", "space_group": "P6_3/mmc", "property": "magnetic order and moments", "units": {"net spin moment": "μB per formula unit", "spin moment of V": "μB"}, "notes": ["An atom's calculated moment is the spin within a sphere whose radius is about 0.4 of its shortest bond. That isn't what is measured: in an ionic crystal it leaves out part of the ion's spin, a tenth in one test. So no difference from a measured moment is worked out.", "A ground state's magnetic order is among collinear orders.", "A ground state's net spin moment is of the spins alone.", "A ground state's spin moment of V is of the spin within an atomic sphere.", "A hybrid's magnetic order is among a few collinear orders from r²SCAN's search.", "The starting structure is a calculated one from the Materials Project, with 36 atoms in the primitive cell.", "The ground states with a U are in r²SCAN+U (U = 1 eV on V) and PBE+U (U = 2.4 eV on V).", "Each ground state has the lowest of a few collinear magnetic orders, which needn't be the real crystal's.", "A method without structure_from relaxed the crystal itself. Its time sums all of its runs on this crystal, with any search of magnetic orders. A method with structure_from starts from that ground state, whose runs its time leaves out, and so does one with relaxed_again_from, which then relaxes the crystal by its own method. Runs on elements and free atoms, which many crystals share, are mostly left out too. Machines differ, so like runs' times can differ severalfold. K-points are counted before symmetry."], "notes_on_several_methods": [{"methods": ["LDA", "AM05", "BLYP", "PBE", "PBEsol", "revPBE", "RPBE", "BEEF-vdW", "optB86b-vdW", "optB88-vdW", "PBE+D3", "rev-vdW-DF2", "revPBE+D3", "rVV10", "vdW-DF-cx", "vdW-DF2", "vdW-DF3-opt2", "LAK", "r²SCAN", "r²SCAN+D3", "r²SCAN+D4", "r²SCAN+rVV10", "SCAN"], "note": "The ground state's runs didn't search the filling of the open d or f shell, so a state of lower energy, perhaps with a gap, may have been missed."}], "calculated": {"the local density approximation": [{"method": "LDA", "program": "our DFT code", "values": {"magnetic order": "ferromagnetic", "net spin moment": 5.22, "spin moment of V": 1.0}, "vCPU_hours": 8.3, "longest_run": "Our DFT code, LDA relaxation (72 atoms, 60 k-points, spin-polarised, 9 steps): 9.2 min on 16 vCPUs (Intel Xeon)"}], "GGAs": [{"method": "AM05", "program": "VASP 6.6.1", "qualified_as": {"magnetic order": "undecided", "net spin moment": "in its own antiferromagnetic order"}, "values": {"magnetic order": "antiferromagnetic", "net spin moment": 0.0, "spin moment of V": 1.09}}, {"method": "BLYP", "program": "our DFT code", "values": {"magnetic order": "ferromagnetic", "net spin moment": 10.0, "spin moment of V": 1.34}, "vCPU_hours": 4.4, "longest_run": "Our DFT code, BLYP relaxation (36 atoms, 147 k-points, spin-polarised, 8 steps): 3.0 min on 16 vCPUs (Intel Xeon)"}, {"method": "PBE", "program": "our DFT code", "values": {"magnetic order": "ferromagnetic", "net spin moment": 10.0, "spin moment of V": 1.31}, "vCPU_hours": 2.9, "longest_run": "Our DFT code, PBE relaxation (36 atoms, 147 k-points, spin-polarised, 8 steps): 1.8 min on 16 vCPUs (AMD EPYC)"}, {"method": "PBEsol", "program": "our DFT code", "qualified_as": {"magnetic order": "undecided", "net spin moment": "in its own antiferromagnetic order"}, "values": {"magnetic order": "antiferromagnetic", "net spin moment": 0.0, "spin moment of V": 1.08}, "vCPU_hours": 27, "longest_run": "Our DFT code, PBEsol single point (36 atoms, 75 k-points, spin-polarised, light settings): 13 min on 4 vCPUs (Intel Xeon)"}, {"method": "revPBE", "program": "our DFT code", "values": {"magnetic order": "ferromagnetic", "net spin moment": 10.0, "spin moment of V": 1.34}, "vCPU_hours": 5.9, "longest_run": "Our DFT code, revPBE relaxation (36 atoms, 147 k-points, spin-polarised, 10 steps): 6.7 min on 16 vCPUs (Intel Xeon)"}, {"method": "RPBE", "program": "our DFT code", "values": {"magnetic order": "ferromagnetic", "net spin moment": 10.0, "spin moment of V": 1.35}, "vCPU_hours": 4.1, "longest_run": "Our DFT code, RPBE relaxation (36 atoms, 147 k-points, spin-polarised, 9 steps): 2.1 min on 16 vCPUs (AMD EPYC)"}], "GGAs with dispersion forces": [{"method": "BEEF-vdW", "program": "VASP 6.6.1", "values": {"magnetic order": "ferromagnetic", "net spin moment": 10.0, "spin moment of V": 1.36}}, {"method": "optB86b-vdW", "program": "VASP 6.6.1", "values": {"magnetic order": "ferrimagnetic", "net spin moment": 1.25, "spin moment of V": 1.16}}, {"method": "optB88-vdW", "program": "VASP 6.6.1", "values": {"magnetic order": "ferromagnetic", "net spin moment": 10.0, "spin moment of V": 1.31}}, {"method": "PBE+D3", "program": "our DFT code", "qualified_as": {"net spin moment": "in its own antiferromagnetic order"}, "values": {"magnetic order": "antiferromagnetic", "net spin moment": 0.0, "spin moment of V": 1.16}, "vCPU_hours": 15, "longest_run": "Our DFT code, PBE+D3 relaxation (36 atoms, 147 k-points, spin-polarised, 22 steps): 9.2 min on 16 vCPUs (Intel Xeon)"}, {"method": "rev-vdW-DF2", "program": "VASP 6.6.1", "qualified_as": {"magnetic order": "its energy against the other sort of order wasn't established"}, "caution": "Some of these results are doubtful; see the notes after them.", "values": {"magnetic order": "ferrimagnetic", "net spin moment": 1.23, "spin moment of V": 1.15}, "notes_on_the_results": {"notes": ["This order drops a symmetry axis through the V ions, whose partly filled d level can then take a filling of its orbitals that parallel spins may have missed. So its difference from parallel spins may not be a coupling of the spins and isn't counted as one, and the order is in doubt."]}}, {"method": "revPBE+D3", "program": "our DFT code", "values": {"magnetic order": "ferromagnetic", "net spin moment": 10.0, "spin moment of V": 1.3}, "vCPU_hours": 16, "longest_run": "Our DFT code, revPBE+D3 relaxation (36 atoms, 147 k-points, spin-polarised, 21 steps): 34 min on 16 vCPUs (Intel Xeon)"}, {"method": "rVV10", "program": "VASP 6.6.1", "values": {"magnetic order": "ferromagnetic", "net spin moment": 10.0, "spin moment of V": 1.3}}, {"method": "vdW-DF-cx", "program": "VASP 6.6.1", "qualified_as": {"magnetic order": "its energy against the other sort of order wasn't established"}, "caution": "Some of these results are doubtful; see the notes after them.", "values": {"magnetic order": "ferrimagnetic", "net spin moment": 1.23, "spin moment of V": 1.13}, "notes_on_the_results": {"notes": ["This order drops a symmetry axis through the V ions, whose partly filled d level can then take a filling of its orbitals that parallel spins may have missed. So its difference from parallel spins may not be a coupling of the spins and isn't counted as one, and the order is in doubt."]}}, {"method": "vdW-DF2", "program": "VASP 6.6.1", "values": {"magnetic order": "ferromagnetic", "net spin moment": 10.0, "spin moment of V": 1.36}}, {"method": "vdW-DF3-opt2", "program": "VASP 6.6.1", "qualified_as": {"magnetic order": "its energy against the other sort of order wasn't established"}, "caution": "Some of these results are doubtful; see the notes after them.", "values": {"magnetic order": "ferrimagnetic", "net spin moment": 1.22, "spin moment of V": 1.13}, "notes_on_the_results": {"notes": ["This order drops a symmetry axis through the V ions, whose partly filled d level can then take a filling of its orbitals that parallel spins may have missed. So its difference from parallel spins may not be a coupling of the spins and isn't counted as one, and the order is in doubt."]}}], "meta-GGAs": [{"method": "LAK", "program": "VASP 6.6.1", "values": {"magnetic order": "ferromagnetic", "net spin moment": 10.0, "spin moment of V": 1.44}}, {"method": "MS2", "program": "VASP 6.6.1", "values": {"magnetic order": "ferromagnetic", "net spin moment": 10.0, "spin moment of V": 1.41}}, {"method": "r²SCAN", "program": "our DFT code", "values": {"magnetic order": "ferromagnetic", "net spin moment": 10.0, "spin moment of V": 1.37}, "vCPU_hours": 10, "longest_run": "Our DFT code, r²SCAN single point (72 atoms, 50 k-points, spin-polarised, light settings): 13 min on 16 vCPUs (Intel Xeon)"}, {"method": "r²SCAN", "program": "VASP 6.6.1", "values": {"magnetic order": "ferromagnetic", "net spin moment": 10.0, "spin moment of V": 1.37}}, {"method": "r²SCAN+D3", "program": "our DFT code", "values": {"magnetic order": "ferromagnetic", "net spin moment": 10.0, "spin moment of V": 1.36}, "vCPU_hours": 4.6, "longest_run": "Our DFT code, r²SCAN+D3 relaxation (36 atoms, 147 k-points, spin-polarised, 7 steps): 2.8 min on 16 vCPUs (Intel Xeon)"}, {"method": "r²SCAN+D4", "program": "our DFT code", "values": {"magnetic order": "ferromagnetic", "net spin moment": 10.0, "spin moment of V": 1.36}, "vCPU_hours": 7.5, "longest_run": "Our DFT code, r²SCAN+D4 single point (72 atoms, 50 k-points, spin-polarised, light settings): 14 min on 16 vCPUs (Intel Xeon)"}, {"method": "r²SCAN+rVV10", "program": "our DFT code", "values": {"magnetic order": "ferromagnetic", "net spin moment": 10.0, "spin moment of V": 1.36}, "vCPU_hours": 4.9, "longest_run": "Our DFT code, r²SCAN+rVV10 single point (72 atoms, 50 k-points, spin-polarised, light settings): 2.7 min on 16 vCPUs (Intel Xeon)"}, {"method": "SCAN", "program": "VASP 6.6.1", "values": {"magnetic order": "ferromagnetic", "net spin moment": 10.01, "spin moment of V": 1.4}}], "functionals with a Hubbard U": [{"method": "PBE+U", "program": "our DFT code", "values": {"magnetic order": "ferromagnetic", "net spin moment": 10.0, "spin moment of V": 1.52}, "vCPU_hours": 22, "longest_run": "Our DFT code, PBE+U search for the lowest filling of the orbitals (36 atoms, 9 k-points, spin-polarised, light settings): 18 min on 4 vCPUs (Intel Xeon)", "notes_on_the_results": {"notes": ["Its relaxed structure has space group C2/c, to within 0.1 Å."]}}, {"method": "r²SCAN+U", "program": "our DFT code", "values": {"magnetic order": "ferromagnetic", "net spin moment": 10.0, "spin moment of V": 1.46}, "vCPU_hours": 11, "H100_GPU_hours": 0.0027, "longest_run": "Our DFT code, r²SCAN+U search for the lowest filling of the orbitals (36 atoms, 18 k-points, spin-polarised, light settings): 11 min on 16 vCPUs (AMD EPYC)", "notes_on_the_results": {"notes": ["Its relaxed structure has space group Cmcm."]}}], "hybrid functionals": [{"method": "B3LYP", "program": "our DFT code", "qualified_as": {"magnetic order": "its energy against the other sort of order wasn't established"}, "values": {"magnetic order": "ferromagnetic", "net spin moment": 10.0, "spin moment of V": 1.53}, "vCPU_hours": 189, "longest_run": "Our DFT code, B3LYP relaxation (36 atoms, 50 k-points, spin-polarised, 10 steps): 3.0 h on 32 vCPUs (Intel Xeon)"}, {"method": "HSE06", "program": "our DFT code", "qualified_as": {"magnetic order": "its energy against the other sort of order wasn't established"}, "values": {"magnetic order": "ferromagnetic", "net spin moment": 10.0, "spin moment of V": 1.53}, "vCPU_hours": 141, "longest_run": "Our DFT code, HSE06 relaxation (36 atoms, 50 k-points, spin-polarised, 9 steps): 1.7 h on 32 vCPUs (AMD EPYC)"}, {"method": "HSE06+D3", "program": "our DFT code", "qualified_as": {"magnetic order": "its energy against the other sort of order wasn't established"}, "values": {"magnetic order": "ferromagnetic", "net spin moment": 10.0, "spin moment of V": 1.51}, "vCPU_hours": 311, "longest_run": "Our DFT code, HSE06+D3 relaxation (36 atoms, 50 k-points, spin-polarised, 17 steps): 6.1 h on 32 vCPUs (AMD EPYC)"}, {"method": "HSEsol", "program": "our DFT code", "qualified_as": {"magnetic order": "its energy against the other sort of order wasn't established"}, "values": {"magnetic order": "ferromagnetic", "net spin moment": 10.0, "spin moment of V": 1.49}, "vCPU_hours": 458, "longest_run": "Our DFT code, HSEsol relaxation, unfinished (36 atoms, 50 k-points, spin-polarised): 10 h on 32 vCPUs (AMD EPYC)"}, {"method": "PBE0", "program": "our DFT code", "qualified_as": {"magnetic order": "its energy against the other sort of order wasn't established"}, "values": {"magnetic order": "ferromagnetic", "net spin moment": 10.0, "spin moment of V": 1.53}, "vCPU_hours": 170, "longest_run": "Our DFT code, PBE0 relaxation (36 atoms, 50 k-points, spin-polarised, 9 steps): 1.8 h on 32 vCPUs (AMD EPYC)"}, {"method": "r²SCAN0", "program": "our DFT code", "qualified_as": {"magnetic order": "its energy against the other sort of order wasn't established"}, "values": {"magnetic order": "ferromagnetic", "net spin moment": 10.0, "spin moment of V": 1.55}, "vCPU_hours": 651, "longest_run": "Our DFT code, r²SCAN0 relaxation, unfinished (36 atoms, 50 k-points, spin-polarised): 10 h on 32 vCPUs (Intel Xeon)"}, {"method": "r²SCANh", "program": "our DFT code", "values": {"magnetic order": "ferromagnetic", "net spin moment": 10.0, "spin moment of V": 1.48}, "vCPU_hours": 342, "longest_run": "Our DFT code, r²SCANh relaxation (36 atoms, 50 k-points, spin-polarised, 11 steps): 6.3 h on 32 vCPUs (AMD EPYC)"}]}, "without_a_value": [{"methods": ["revTPSS in VASP"], "why": "It gave no result. It was stopped before it finished."}, {"methods": ["OFR2 in VASP"], "why": "Our set-up doesn't run it."}], "notes_on_the_results": {"notes_on_several_methods": [{"methods": ["AM05", "PBEsol", "optB86b-vdW", "PBE+D3", "rev-vdW-DF2", "vdW-DF-cx", "vdW-DF3-opt2"], "note": "Its relaxed structure has space group P6_3mc."}]}}